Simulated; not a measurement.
{"formula": "BiMg2VO6", "space_group": "Pnma", "property": "relaxed structure and ground state", "method": {"name": "B3LYP", "program": "dft", "in_general": "The crystal is relaxed with density functional theory in a plane-wave PAW code, using B3LYP, a hybrid functional that was fitted to molecules, with a fifth of exact exchange, with spin. DFT starts from a learned potential's guess (PET-MAD or PET-OMat) where that lies near the starting structure, and from the starting structure too where the guess goes far. A few collinear magnetic orders are tried wherever a moment survives, and the relaxation keeps the starting symmetry unless such an order lowers it. All this is at 0 K, for perfectly ordered crystals, without zero-point energy, spin–orbit coupling, a Hubbard U or long-range dispersion forces. Here r²SCAN relaxes each crystal first and searches its magnetic orders. B3LYP then relaxes it again on a coarser k-mesh, and its energy is corrected to the usual mesh by the change that r²SCAN shows between the two. In HSE06, where we tested it, that leaves an error of about 2 meV per atom in an insulator, and up to 20 in a metal. Where both functionals give a crystal no moments and a gap of over 0.15 eV, and r²SCAN shows that the coarser mesh displaces its structure, that is corrected in the same way.", "caveats": ["Spin–orbit coupling, which is left out, may narrow this gap. In our tests on 266 insulators with bismuth, pooled over methods from PBE and r²SCAN to hybrids and G₀W₀, it took 0.45 eV off the gap in the median, and up to 1.7."]}, "values": {"volume_Å3_per_atom": 13.63, "density_g_per_cm3": 4.93, "band_gap_eV": 5.07, "least_direct_gap_eV": 5.07, "magnetic_order": "none"}, "structure": {"cell": {"a": 12.498, "b": 5.485, "c": 7.951}, "sites": [["Bi", "4c", 0.0897, 0.25, 0.0073], ["Mg", "4c", 0.4066, 0.25, 0.1886], ["Mg", "4c", 0.4121, 0.25, 0.8041], ["V", "4c", 0.1993, 0.25, 0.4887], ["O", "4c", 0.2672, 0.25, 0.3068], ["O", "4c", 0.2866, 0.25, 0.6496], ["O", "8d", 0.0042, 0.5013, 0.8294], ["O", "8d", 0.1194, 0.5082, 0.4957]], "relaxed_in": "B3LYP", "starting_structure": "a calculated one from the Materials Project", "before_relaxation": {"space_group": "Pnma", "cell": {"a": 12.492, "b": 5.525, "c": 8.015}, "sites": [["Bi", "4c", 0.0907, 0.25, 0.0127], ["Mg", "4c", 0.4052, 0.25, 0.1878], ["Mg", "4c", 0.4153, 0.25, 0.8012], ["V", "4c", 0.1984, 0.25, 0.4813], ["O", "4c", 0.2592, 0.25, 0.2892], ["O", "4c", 0.2935, 0.25, 0.6366], ["O", "8d", 0.0074, 0.5021, 0.8287], ["O", "8d", 0.1173, 0.5103, 0.4934]]}}, "notes_on_the_results": {"notes": ["Relaxed BiMg₂VO₆: space group Pnma, 40 atoms in the primitive cell, 13.63 Å³ per atom, 4.93 g/cm³", "Neighbours: Bi has 4 O (2 at 2.22 and 2 at 2.25 Å) [BiO₄, all to one side, with angles of 75, 76 and 120°]. Mg1 and Mg2 have 5 O at 1.98 to 2.09 Å [MgO₅ square pyramid]. V has 4 O (2 at 1.68 and 2 at 1.73 Å) [VO₄ tetrahedron]. O1 and O2 have 1 V at 1.68 Å and 1 Mg at 1.98 to 1.99 Å. O3 has 2 Mg at 2.09 Å and 2 Bi at 2.22 and 2.25 Å. O4 has 1 V at 1.73 Å and 2 Mg at 2.05 and 2.06 Å. The shortest Mg–Mg distance is 3.06 Å, Bi–Mg 3.32 Å, Mg–V 3.41 Å, Bi–Bi 3.54 Å and Bi–V 3.81 Å.", "Formation energy: −2.521 eV per atom, from rhombohedral Bi (space group R-3m), hcp Mg (space group P6_3/mmc), bcc V (space group Im-3m) and O₂ molecules.", "Magnetism: no moments.", "r²SCAN had relaxed the crystal to 13.20 Å³ per atom.", "Band gap (B3LYP): 5.07 eV, direct, at the zone-boundary point k = (0, 0, 0.5). Spin–orbit coupling, which is left out, may narrow this gap. In our tests on 266 insulators with bismuth, pooled over methods from PBE and r²SCAN to hybrids and G₀W₀, it took 0.45 eV off the gap in the median, and up to 1.7. On this structure r²SCAN's gap is 3.77 eV, from Γ to the zone-boundary point k = (0, 0, 0.5), and its least direct gap is 3.80 eV. Here k is in the reciprocal axes of the conventional cell."]}, "run_times": {"this_calculation": ["The learned potential PET-OMat, first guess at the structure, which DFT may not use (40 atoms): 9 s on 4 vCPUs (AMD EPYC).", "r²SCAN single point, 3 runs (40 atoms): from 11 s (105 k-points) to 27 s (24 k-points, spin-polarised) on 16 vCPUs, summing to 53 s.", "r²SCAN single point (40 atoms, 8 k-points): 13 s on 4 vCPUs (AMD EPYC).", "r²SCAN relaxation (40 atoms, 24 k-points, 7 steps): 26 s on 16 vCPUs (Intel Xeon).", "B3LYP relaxation (40 atoms, 8 k-points, 8 steps): 2.3 min on 16 vCPUs (AMD EPYC).", "r²SCAN single point with band energies, 3 runs (40 atoms, 24 k-points): from 12 s (bands at 17 k-points) to 41 s (bands at 59 k-points) on 16 vCPUs, summing to 68 s.", "B3LYP single point with band energies (40 atoms, 18 k-points, bands at 3 k-points): 48 s on 16 vCPUs (AMD EPYC).", "Together these used 91 vCPU-minutes."]}}